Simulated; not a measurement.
{"formula": "BiAsSe3", "space_group": "R3m", "property": "second-order optical susceptibility", "method": {"name": "r²SCAN perturbation theory to third order, for the electrons at low frequency with the ions held, on the structure from r²SCAN+rVV10", "program": "The DFT code, with our own scripts for the figures over directions", "known_error": "The error of these figures isn't known, since our tests against measurement counted no such run."}, "notes": ["The response has local fields but no excitons, and keeps r²SCAN's own gap, which is about 0.6 eV on its k-mesh, though a mesh can miss the band edges.", "If spin–orbit coupling, which this response leaves out, makes the real gap narrower than r²SCAN's is without it, the electrons' response is probably larger, and if it closes or inverts the gap these values don't hold.", "Where a cation has a lone pair, as Pb, Bi and Sn can, r²SCAN can greatly overstate the polar distortion, as it did in PbTiO₃ and Sn₂P₂S₆.", "The remaining notes are on the crystal's structure and ground state.", "The ground state's two gaps alone don't show whether spin–orbit coupling has inverted the bands.", "Without spin–orbit coupling, the gap in r²SCAN+rVV10 of a compound of Pb, Bi or Po can be far wider than the real one, as it is in PbTe and Bi₂Te₃.", "With spin–orbit coupling a gap in r²SCAN+rVV10 is usually too narrow, unless the bands are inverted, so it needn't be nearer the real one than the gap without."], "caution": "Some of these results are doubtful; see the notes after them.", "structure": {"cell": {"a": 3.954, "c": 28.77}, "sites": [["Bi", "3a", 0, 0, 0], ["As", "3a", 0, 0, 0.2044], ["Se", "3a", 0, 0, 0.3912], ["Se", "3a", 0, 0, 0.5966], ["Se", "3a", 0, 0, 0.8237]], "relaxed_in": "r²SCAN+rVV10", "starting_structure": "a calculated one, made by putting other elements into a structure from the Materials Project or the Crystallography Open Database and relaxing it with the learned potential PET-OMat"}, "values": {"powder_d_pm_per_V": null, "largest_d_with_pump_and_harmonic_polarised_alike_pm_per_V": null}, "ground_state": {"method": "r²SCAN+rVV10", "program": "dft", "energy_above_hull_meV_per_atom": 53, "magnetic_order": "none"}, "notes_on_the_results": {"notes": ["This run failed a check, so its figures are only in these notes, as calculated, and aren't given as values. In r²SCAN+rVV10 the least direct gap is only 0.58 eV, under our limit of 0.7 eV, below which a response of third order depends strongly on the gap, and may not be converged.", "d = χ⁽²⁾/2 in pm/V, with x along a and z along c: d₂₂ = +765, d₃₁ = +413, d₃₃ = −62.9, and symmetry gives the rest.", "Kurtz and Perry's root mean square over orientations, as for a powder, is 661 pm/V. With the pump and its harmonic polarised alike, d reaches 1006 pm/V, at θ = 69° from z and φ = −30° from x.", "The electrons' refractive index at low frequency is 4.975 for light polarised across c and 3.715 along it. Miller's ratio, the powder's d over the cube of the mean susceptibility of 20.1, is 0.081 pm/V. The run bounds its own numerical error at 4.92 pm/V in an entry of d."]}, "run_times": {"this_property": ["r²SCAN DFPT Raman tensors and χ⁽²⁾ with their ground state (5 atoms, 6×6×6 k-mesh, 18×18×18 k-mesh for the density and further k-points of its own for the field's response): 4.8 min on 16 vCPUs (AMD EPYC)."]}}